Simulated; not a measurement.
{"formula": "Ba2Pd12Sn7", "space_group": "P-3", "property": "plasma frequency and Fermi velocity", "method": {"name": "r²SCAN", "program": "The DFT code and BoltzTraP2 26.3.1", "known_error": "In our tests on 28 metals, its plasma frequencies missed the measured ones by 13% in the median and were mostly too high, most of all in the magnets Fe and FeSn, at 1.7 and 2.6 times the measured."}, "notes": ["BoltzTraP2 interpolated the bands from 1786 irreducible k-points. The sums over the Fermi surface are at 300 K, without spin–orbit coupling. The plasma frequency is Drude's, unscreened. All electrons are taken to have one mean free path λ, which isn't calculated. Correlations that make electrons heavier are left out."], "values": {"plasma_frequency_eV": 2.88, "rms_fermi_velocity_1e5_m_per_s": 3.62, "resistivity_times_mean_free_path_1e-16_ohm_m2": 23.3, "lowest_plasma_frequency_eV": 2.58, "highest_plasma_frequency_eV": 3.4, "resistivity_times_mean_free_path_along_best_axis_1e-16_ohm_m2": 17.6, "resistivity_times_mean_free_path_along_worst_axis_1e-16_ohm_m2": 27.7}, "structure": {"cell": {"a": 10.758, "c": 4.288}, "sites": [["Ba", "2d", "1/3", "2/3", 0.2586], ["Pd", "6g", 0.0582, 0.4356, 0.7434], ["Pd", "6g", 0.123, 0.2557, 0.2705], ["Sn", "1a", 0, 0, 0], ["Sn", "6g", 0.1048, 0.7093, 0.7633]], "relaxed_in": "r²SCAN", "starting_structure": "a calculated one from the Alexandria database"}, "ground_state": {"method": "r²SCAN", "program": "dft", "energy_above_hull_meV_per_atom": 51, "magnetic_order": "none"}, "notes_on_the_results": {"notes": ["The plasma frequency is 2.58 eV in the ab plane and 3.40 along c, with a root mean square of 2.88. On their own k-mesh, these sums have 0.50 states per eV and atom at the Fermi level.", "The resistivity times λ is 27.7 × 10⁻¹⁶ Ω m² in the ab plane and 17.6 along c, with a harmonic mean of 23.3."]}, "run_times": {"this_property": ["r²SCAN single point with band energies, 13 runs (21 atoms, 144 k-points): from 33 s (bands at 38 k-points) to 3.4 min (bands at 320 k-points) on 16 vCPUs, summing to 23 min.", "BoltzTraP2, band interpolation and Boltzmann transport, 5 runs (21 atoms): from 2 s (9 bands, 38 irreducible k-points) to 16 s (10 bands, 1,786 irreducible k-points) on 4 vCPUs (AMD EPYC), summing to 28 s.", "Together these used 6.3 vCPU-hours."]}}